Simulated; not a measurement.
{"formula": "Co2HfAl", "space_group": "Fm-3m", "property": "altermagnetism and spin splitting", "method": {"name": "r²SCAN", "program": "dft", "known_error": "Its classing of a given order agreed with a second analysis for all 137 antiferromagnets in our tests, so it is as sure as the calculated order and structure."}, "notes": ["The values leave out spin–orbit coupling.", "The remaining notes are on the crystal's structure and ground state.", "r²SCAN can give a metal moments that are too large, or that the real one lacks, and can choose the wrong order."], "caution": "The crystal's structure or ground state is in some doubt; see the notes after the results.", "structure": {"cell": {"a": 6.029}, "sites": [["Co", "8c", 0.25, 0.25, 0.25], ["Hf", "4a", 0, 0, 0], ["Al", "4b", 0.5, 0.5, 0.5]], "relaxed_in": "r²SCAN", "starting_structure": "a calculated one from the Materials Project"}, "values": {"is_altermagnet": false, "largest_spin_moment_within_a_sphere_μB": 1.17}, "ground_state": {"method": "r²SCAN", "program": "dft", "energy_above_hull_meV_per_atom": 0, "magnetic_order": "antiferromagnetic"}, "notes_on_the_results": {"notes": ["In the calculated order, spins are opposed in 1/3 of the Co–Co pairs at 3.01 Å and in 2/3 at 4.26 Å. The real crystal's pattern can be another.", "It isn't an altermagnet, since a translation takes one spin's atoms to the other's, which makes the two spins' bands the same at every k-point. None of the orders that were searched is one.", "The remaining notes are on the crystal's structure and ground state.", "In its magnetic order, a distortion strains the crystal by up to 2.1%, which is averaged out in the structure that is given."]}}